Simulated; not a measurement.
{"formula": "Rb2Co(H2P2O7)2·2H2O", "space_group": "P-1", "property": "refractive index and optical absorption", "method": {"name": "r²SCAN+U by independent particles, moved to HSE06's gap, without excitons, local fields, phonons or spin–orbit coupling", "program": "dft", "known_error": "We have no test on magnets, and in our tests on 54 other crystals with direct gaps over 1.2 eV, it missed the refractive index measured below the gap by 3% on average."}, "notes": ["In a magnet one shift for all transitions is crude, and those within an ion's own shell, which colour many such crystals, are missing.", "The onsets share the error of HSE06's gap. In our tests on 44 magnetic insulators of 3d metals, HSE06 missed the measured gap, mostly an edge of absorption, by 0.7 eV on average, and was usually too wide.", "Coordinates of k are in the reciprocal axes of the conventional cell.", "The remaining notes are on the crystal's structure and ground state.", "In our tests on oxides, the gap in r²SCAN with a U missed measured ones by 0.5 eV on average, and was about as often too wide as too narrow.", "r²SCAN+U can choose the wrong magnetic order, or give one to a crystal that really has none."], "caution": "The crystal's structure or ground state is in some doubt; see the notes after the results.", "values": {"refractive_index_at_long_wavelengths": 1.53, "electronic_permittivity": 2.34, "refractive_index_at_589_nm": 1.54, "refractive_index_at_589_nm_by_polarisation": {"at 41° from a": 1.52, "at 49° from b": 1.53, "at 25° from c": 1.57}, "birefringence_at_long_wavelengths": 0.044, "birefringence_at_589_nm": 0.045, "abbe_number": 81, "onset_of_direct_absorption_at_1_per_μm_eV": 6.34, "onset_above_band_gap_eV": 1.19, "onset_of_direct_absorption_at_10_per_μm_eV": 8.32, "direct_absorption_at_589_nm_per_μm": 0, "efficiency_of_an_ideal_solar_cell_0.5_μm_thick_by_direct_absorption_percent": 0.0}, "structure": {"cell": {"a": 6.935, "b": 7.41, "c": 7.742, "alpha": 81.1, "beta": 70.73, "gamma": 85.08}, "sites": [["Rb", "2i", 0.4013, 0.7753, 0.2074], ["Co", "1a", 0, 0, 0], ["H", "2i", 0.1217, 0.1856, 0.6477], ["H", "2i", 0.1156, 0.3202, 0.7901], ["H", "2i", 0.2363, 0.4622, 0.041], ["H", "2i", 0.4251, 0.2351, 0.4181], ["P", "2i", 0.1561, 0.2321, 0.2587], ["P", "2i", 0.2602, 0.6932, 0.745], ["O", "2i", 0.0562, 0.2104, 0.7753], ["O", "2i", 0.0856, 0.7339, 0.6463], ["O", "2i", 0.1918, 0.113, 0.1098], ["O", "2i", 0.2356, 0.158, 0.4151], ["O", "2i", 0.2357, 0.4996, 0.8431], ["O", "2i", 0.2465, 0.4247, 0.1709], ["O", "2i", 0.2519, 0.8376, 0.8637], ["O", "2i", 0.4526, 0.707, 0.5687]], "relaxed_in": "r²SCAN+U (U = 2.3 eV on Co)", "starting_structure": "a calculated one from the Materials Project"}, "ground_state": {"method": "r²SCAN+U", "program": "dft", "energy_above_hull_meV_per_atom": 0, "magnetic_order": "ferromagnetic", "kind_of_order_is_decided_in_this_method": false}, "notes_on_the_results": {"notes": ["Every transition is moved up by 1.12 eV, which makes the least direct gap 5.15 eV, as in HSE06. That is also its band gap.", "The transition across r²SCAN+U's least direct gap, at the zone-boundary point k = (0, 0.5, 0.5), is forbidden or nearly so: its Kane energy 2|p|²/m is under 0.01 eV. No transition at that point up to 3.0 eV higher has a mean Kane energy of 1 eV.", "Direct absorption that is under 1 per μm, but can still matter in a thick piece, begins at the least direct gap of 5.15 eV.", "Some polarisation reaches 1 per μm at 6.32 eV, and each has done so by 6.94 eV. But they don't all reach it at once until 7.36 eV.", "Up to 12 eV, the mean ε₂, smoothed, has a peak of 0.52 at 8.5 eV.", "The remaining notes are on the crystal's structure and ground state.", "The magnetic order is undecided, since the lowest states are too close to rank with confidence."]}, "run_times": {"this_property": ["HSE06 single point with band energies (31 atoms, 18 k-points, bands at 7 k-points, spin-polarised): 1.8 min on 16 vCPUs (AMD EPYC).", "r²SCAN+U single point with independent-particle optics, 2 runs (31 atoms, 120 k-points, spin-polarised): 2.7 min (1 k-point for the optics, 56 empty bands) and 15 min (89 empty bands) on 16 vCPUs (AMD EPYC).", "Together these used 5.1 vCPU-hours."]}}